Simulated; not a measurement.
{"formula": "Cs2HgSiCl6", "space_group": "Fm-3m", "property": "band gap", "method": {"name": "HSE06, without phonons or spin–orbit coupling, but for the values that name the coupling", "program": "dft", "known_error": "In our tests on 150 semiconductors to which it gave 1 to 4 eV, HSE06 missed the measured gap by 0.3 eV on average, and was up to about 1 eV too narrow in ionic ones."}, "notes": ["The change that spin–orbit coupling makes to the gap is from HSE06 made self-consistent with it."], "values": {"band_gap_eV": 2.7, "gap_type": "indirect", "valence_top_at": "X", "conduction_bottom_at": "L", "least_direct_gap_eV": 3.22, "least_direct_gap_at": "L", "band_gap_with_spin_orbit_eV": 2.67, "least_direct_gap_with_spin_orbit_eV": 3.2}, "structure": {"cell": {"a": 10.689}, "sites": [["Cs", "8c", 0.25, 0.25, 0.25], ["Hg", "4a", 0, 0, 0], ["Si", "4b", 0.5, 0.5, 0.5], ["Cl", "24e", 0.2915, 0, 0]], "relaxed_in": "r²SCAN+rVV10", "starting_structure": "a calculated one from the Alexandria database"}, "ground_state": {"method": "r²SCAN+rVV10", "program": "dft", "energy_above_hull_meV_per_atom": 89, "band_gap_eV": 2.33, "band_gap_with_spin_orbit_eV": 2.3, "magnetic_order": "none"}, "run_times": {"this_property": ["HSE06 single point with band energies, 2 runs (10 atoms): 9 s (16 k-points, bands at 1 k-point) and 14 s (3×3×3 k-mesh, bands at 4 k-points) on 16 vCPUs (Intel Xeon).", "HSE06+SOC single point with band energies (10 atoms, 16 k-points, bands at 1 k-point): 36 s on 16 vCPUs (Intel Xeon).", "Together these used 16 vCPU-minutes."]}}